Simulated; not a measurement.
{"formula": "PbO", "space_group": "Aem2", "property": "infrared spectrum", "method": {"name": "r²SCAN+rVV10, from the harmonic vibrations at Γ and the Born charges, with the response to a field in r²SCAN", "program": "dft", "known_error": "In our tests of r²SCAN on 200 measured infrared and Raman lines of 41 crystals, half of the frequencies were within 1.6% and nine in ten within 7%, soft ones worst, but no intensity was compared with a measurement."}, "notes": ["Only a few kinds of bond are examined in naming a mode's motion, so it may also stretch others.", "The lines are at their harmonic, transverse frequencies. Stability away from Γ wasn't calculated. Intensities are areas, averaged over directions and for a mole of the formula as it's written. A relative one has the largest as 100, and is null where symmetry forbids the line. Brackets give the direction of the field that is absorbed. Only the main shares of the kinetic energy are given.", "r²SCAN can greatly overstate the polar distortion of a salt of Pb or Bi, and the frequencies and the static permittivity may then be well off.", "The values leave out spin–orbit coupling.", "The remaining notes are on the crystal's structure and ground state.", "The gap in r²SCAN+rVV10 is typically 20 to 30% too narrow, by our tests.", "With spin–orbit coupling a gap in r²SCAN+rVV10 is usually too narrow, so it needn't be nearer the real one than the gap without."], "caution": "Some of these results are doubtful; see the notes after them.", "values": {"infrared_active_lines": 7, "strongest_line_cm-1": 33, "its_intensity_km_per_mol": 799, "total_intensity_km_per_mol": 1905, "highest_polar_longitudinal_frequency_cm-1": 533, "lines": [{"frequency_cm-1": 33, "symmetry": "B2 (∥ b)", "relative_intensity": 100, "raman_active": true, "kinetic_energy": "O 93%", "motion": "stretches Pb–O"}, {"frequency_cm-1": 47, "symmetry": "A2", "relative_intensity": null, "raman_active": true, "kinetic_energy": "Pb 100%"}, {"frequency_cm-1": 65, "symmetry": "B1 (∥ a)", "relative_intensity": 0, "raman_active": true, "kinetic_energy": "Pb 100%"}, {"frequency_cm-1": 137, "symmetry": "A1 (∥ c)", "relative_intensity": 9, "raman_active": true, "kinetic_energy": "Pb 89%"}, {"frequency_cm-1": 193, "symmetry": "A1 (∥ c)", "relative_intensity": 70, "raman_active": true, "kinetic_energy": "O 82%, Pb 18%"}, {"frequency_cm-1": 285, "symmetry": "A2", "relative_intensity": null, "raman_active": true, "kinetic_energy": "O 100%", "motion": "stretches Pb–O"}, {"frequency_cm-1": 300, "symmetry": "B1 (∥ a)", "relative_intensity": 0, "raman_active": true, "kinetic_energy": "O 99%"}, {"frequency_cm-1": 419, "symmetry": "A1 (∥ c)", "relative_intensity": 8, "raman_active": true, "kinetic_energy": "O 99%", "motion": "stretches Pb–O"}, {"frequency_cm-1": 438, "symmetry": "B1 (∥ a)", "relative_intensity": 51, "raman_active": true, "kinetic_energy": "O 93%", "motion": "stretches Pb–O"}]}, "structure": {"cell": {"a": 6.057, "b": 4.871, "c": 5.07}, "sites": [["Pb", "4c", 0.229, 0.25, 0], ["O", "4c", 0.1344, 0.25, 0.444]], "relaxed_in": "r²SCAN+rVV10", "starting_structure": "a calculated one from the Open Quantum Materials Database"}, "ground_state": {"method": "r²SCAN+rVV10", "program": "dft", "energy_above_hull_meV_per_atom": 36, "magnetic_order": "none"}, "notes_on_the_results": {"notes": ["By symmetry, the optical modes are 2A2, seen in Raman spectra alone; and 3A1 + 3B1 + B2, seen in both Raman and infrared spectra.", "The Born charges, as means over directions and each element's atoms, are 3.06 for Pb and −3.06 for O. A line's dipole needn't follow from the mean Born charges, since their principal values run from −3.49 to −2.27 for O.", "The polar mode at 33 cm⁻¹ is so soft that a small error in the forces would move it far.", "In this method a strain lowers the structure's energy, so it is mechanically unstable, and these values are for it undistorted.", "The remaining notes are on the crystal's structure and ground state.", "The crystal lies 36 meV per atom above another structure of this formula, a measured one (COD 9012701) in space group P4/nmm."]}, "run_times": {"this_property": ["r²SCAN+rVV10 finite-difference Γ-point phonons with their ground state (4 atoms, 192 k-points): 26 s on 16 vCPUs (Intel Xeon).", "r²SCAN DFPT permittivity and Born charges with their ground state (4 atoms, 192 k-points, further k-points of its own for the field's response): 45 s on 4 vCPUs (Intel Xeon).", "Together these used 9.9 vCPU-minutes."]}}